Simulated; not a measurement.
{"formula": "ZnN2H4Te", "space_group": "P2_1", "property": "large polarons", "method": {"name": "r²SCAN+rVV10, by Fröhlich's model and Feynman's solution of it, from the band masses, the Born charges and the vibrations at Γ, with the response to a field in r²SCAN", "program": "dft", "known_error": "In our tests on six simple semiconductors and halides, the electrons' coupling lay within 20% of the value that follows from measurements in five (listed by Devreese, arXiv:cond-mat/0004497) and was half of it in CuCl (whose measured phonon we took from memory), and holes, edges of d or f bands and compounds of Pb, Bi or Po weren't tested."}, "notes": ["Spin–orbit coupling is left out. Where an edge is made of the levels of Te, other than s levels, it can change that carrier's mass severalfold, and the other values change with the mass.", "Masses are in electron masses, at the polar phonons' energy from each band edge, and α is the Fröhlich coupling. The model leaves out short-range forces, which can trap a carrier whatever its α.", "Here k is in the reciprocal vectors of the cell that is given.", "The remaining notes are on the crystal's structure and ground state.", "The gap in r²SCAN+rVV10 is typically 20 to 30% too narrow, by our tests."], "caution": "Some of these results are doubtful; see the notes after them.", "values": {"electron_frohlich_coupling": 0.895, "electron_polaron_binding_meV": 32, "electron_polaron_mass_m_e": 0.63, "hole_frohlich_coupling": null, "hole_polaron_binding_meV": null, "hole_polaron_mass_m_e": null, "mean_longitudinal_polar_phonon_meV": 35}, "structure": {"cell": {"a": 4.188, "b": 6.849, "c": 7.224, "beta": 99.5}, "sites": [["Zn", "2a", 0.2317, 0, 0.4484], ["N", "2a", 0.165, 0.8788, 0.1809], ["N", "2a", 0.3928, 0.9531, 0.0681], ["H", "2a", 0.0718, 0.3983, 0.8819], ["H", "2a", 0.203, 0.7319, 0.1967], ["H", "2a", 0.2943, 0.9363, 0.9297], ["H", "2a", 0.4053, 0.1002, 0.0921], ["Te", "2a", 0.2148, 0.3742, 0.3699]], "relaxed_in": "r²SCAN+rVV10", "starting_structure": "a measured one from the Crystallography Open Database"}, "ground_state": {"method": "r²SCAN+rVV10", "program": "dft", "energy_above_hull_meV_per_atom": 134, "magnetic_order": "none"}, "notes_on_the_results": {"notes": ["ε∞ is 4.56 and ε₀ is 6.07, and 1/ε∞ − 1/ε₀, as a mean over directions, is 0.0544. The longitudinal polar modes that screen most lie between 23 and 85 meV. One mean stands for them only roughly.", "Electrons, at Γ: the conductivity mass is 0.50, and α uses ⟨√m⟩² = 0.62. Summed over the polar modes, α is 0.89, and with a mean phonon of 36 meV the length √(ħ/2mω) is 13.1 Å. The polaron is bound by 32.2 meV, and its mass is 0.63. With the band's anisotropy, the coupling is taken to add to the polaron's mass as α = 1.26 would in a round band. By direction and band, the masses run from about 0.26 to 3.5 or more, so one mass stands for them only roughly.", "Holes, at Γ: the conductivity mass is 0.45, and α uses ⟨√m⟩² = 0.73. Summed over the polar modes, α is 0.98, and with a mean phonon of 36 meV the length √(ħ/2mω) is 12.1 Å. The polaron is bound by 35.5 meV, and its mass is 0.60. With the band's anisotropy, the coupling is taken to add to the polaron's mass as α = 1.54 would in a round band. By direction and band, the masses run from about 0.17 to 6.7 or more, so one mass stands for them only roughly. None of these numbers for the holes counts as a value, since in r²SCAN+rVV10 another valley at the zone-boundary point k = (0, 0, 0.5), or a flat stretch of the band, lies within 0.05 eV of their edge, and the model leaves that out.", "The stiffness against its softest strain is too small, or too uncertain, to tell whether the structure is mechanically stable."]}, "run_times": {"this_property": ["r²SCAN+rVV10 finite-difference Γ-point phonons with their ground state (16 atoms, 72 k-points): 2.1 min on 16 vCPUs (AMD EPYC).", "r²SCAN DFPT permittivity and Born charges with their ground state (16 atoms, 72 k-points, further k-points of its own for the field's response): 41 s on 16 vCPUs (Intel Xeon).", "r²SCAN+rVV10 single point with band energies (16 atoms, 54 k-points, bands at 105 k-points): 8 s on 16 vCPUs (AMD EPYC).", "r²SCAN+rVV10 single point with band energies, 4 runs (16 atoms, 54 k-points): from 8 s (bands at 15 k-points) to 29 s (bands at 10 k-points) on 4 vCPUs, summing to 70 s.", "Together these used 52 vCPU-minutes."]}}